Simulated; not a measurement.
{"material": "amorphous Be₀.₅Hf₀.₅O₀.₉₁N₀.₃₉ on monolayer MoS₂", "family": "amorphous insulators on monolayer channels", "design": {"channel": "MoS2", "host": "Hf", "guest": "Be", "share": 0.5, "nitrogen": 0.3}, "what": "one cell of amorphous Be₀.₅Hf₀.₅O₀.₉₁N₀.₃₉", "formula": "Be26Hf26N20O48", "method": "Quenched from the melt with the learned potential PET-MAD, which also gave the vibrations, and relaxed with its cell in r²SCAN (our DFT code). The gap with vibrations is from one snapshot, so its difference from the gap at rest is noisy. A gap is at Γ. It passes over one filled level for every 20 anions, and up to as many empty ones that are spread over fewer than ten atoms. The optical permittivity is from r²SCAN in VASP.", "check_against_measurements": {"summary": "This method failed its check, against 20 barriers for holes by photoemission on MoS₂ and WS₂ of one or more layers. A change of insulator was 1.31 eV off (root mean square), where 0.5 was allowed and predicting no change gives 1.28. The values were 1.0 eV off, and the worst, one each of TiO₂ and ZnO, 2.5 eV. Three changes of channel on silica were 0.95 eV off, against 0.57. Six conduction edges by internal photoemission were from 0.4 eV too low to 1.4 eV too high. These figures are from before hydrogen was tethered to the anions in the melt. The channel's gap, which the barrier for electrons subtracts, is unchecked, as are the density, the permittivity and the bonds.", "properties": {}}, "caveats": ["By our own rule, a cell is partly crystallised if its cations' strongest Bragg peak is over half a perfect crystal's. Glassy ones have 0.15 to 0.4 of it, and some lie between.", "The hybrid's gaps of these glasses can miss those of real films by about 2 eV either way. Silica's is 9.9 eV against a measured 8.9 (Afanas'ev and Stesmans, 2000)."], "quench_ps": 14.7, "partly_crystallised": false, "density_g_cm3": 7.257, "optical_permittivity_zz": 4.341, "gap_ev": {"r2scan": 3.464, "hse06": 4.313, "dielectric_dependent_pbe0": 4.903, "dielectric_dependent_pbe0_with_vibrations": 4.703}, "cations": {"Be": {"anions_around": 3.577, "median_bond_angstrom": 1.645}, "Hf": {"anions_around": 6.038, "median_bond_angstrom": 2.151}}, "largest_force_left_ev_angstrom": 0.042, "structure_from_learned_potential": {"lattice_angstrom": [[11.103, 0.0, 0.0], [0.0, 11.103, 0.0], [0.0, 0.0, 11.103]], "sites_fractional": [["Be", 0.0785, 0.7312, 0.8121], ["N", 0.219, 0.4208, 0.3876], ["Be", 0.5483, 0.4506, 0.6119], ["O", 0.8749, 0.5823, 0.1623], ["N", 0.6815, 0.3875, 0.0086], ["N", 0.9588, 0.0296, 0.6095], ["O", 0.2504, 0.4706, 0.9459], ["Be", 0.0623, 0.4234, 0.6545], ["O", 0.4737, 0.5137, 0.7159], ["Be", 0.7457, 0.8055, 0.9714], ["N", 0.2064, 0.018, 0.9527], ["Hf", 0.3265, 0.3813, 0.7919], ["N", 0.9607, 0.0933, 0.8799], ["N", 0.3396, 0.3492, 0.1215], ["Hf", 0.371, 0.9942, 0.6124], ["N", 0.551, 0.4486, 0.22], ["O", 0.5001, 0.872, 0.2291], ["N", 0.5174, 0.5534, 0.9898], ["O", 0.9672, 0.3496, 0.4018], ["O", 0.6736, 0.4095, 0.6637], ["O", 0.3857, 0.2652, 0.3768], ["O", 0.4891, 0.3206, 0.8603], ["O", 0.8815, 0.0545, 0.3834], ["O", 0.8419, 0.3209, 0.8331], ["O", 0.8597, 0.7903, 0.2997], ["Be", 0.7494, 0.6954, 0.784], ["Hf", 0.2404, 0.2771, 0.2743], ["O", 0.0658, 0.9173, 0.3172], ["Be", 0.4987, 0.1777, 0.8549], ["Be", 0.5802, 0.8121, 0.5249], ["Hf", 0.8234, 0.9292, 0.5068], ["Hf", 0.3796, 0.5411, 0.1192], ["Hf", 0.5269, 0.3139, 0.0798], ["O", 0.171, 0.4905, 0.7344], ["Hf", 0.5959, 0.9654, 0.7876], ["O", 0.2029, 0.0577, 0.6903], ["Be", 0.8186, 0.3651, 0.6927], ["Hf", 0.9202, 0.6312, 0.5765], ["O", 0.2781, 0.6424, 0.5547], ["O", 0.578, 0.2258, 0.5344], ["Hf", 0.5003, 0.7466, 0.965], ["Be", 0.3844, 0.7801, 0.2177], ["Be", 0.2075, 0.2209, 0.6687], ["O", 0.0781, 0.5221, 0.5338], ["Hf", 0.8361, 0.115, 0.7414], ["O", 0.1788, 0.53, 0.1502], ["N", 0.7718, 0.5761, 0.8656], ["N", 0.6677, 0.7405, 0.0752], ["Hf", 0.2706, 0.166, 0.0252], ["O", 0.7217, 0.3659, 0.418], ["Be", 0.8901, 0.4881, 0.8394], ["O", 0.9664, 0.8054, 0.5032], ["O", 0.0074, 0.4553, 0.9198], ["O", 0.0869, 0.2849, 0.6162], ["Be", 0.1331, 0.5214, 0.8783], ["Be", 0.1344, 0.8207, 0.2304], ["Be", 0.7013, 0.2969, 0.5525], ["Hf", 0.0396, 0.6297, 0.0957], ["Be", 0.7929, 0.3135, 0.9705], ["Be", 0.8474, 0.4232, 0.4058], ["N", 0.4732, 0.1009, 0.7308], ["O", 0.4833, 0.4406, 0.4853], ["Hf", 0.5636, 0.2874, 0.3562], ["Be", 0.2057, 0.4021, 0.0676], ["Be", 0.0841, 0.4148, 0.4419], ["O", 0.0774, 0.6996, 0.675], ["O", 0.5576, 0.6714, 0.5207], ["Hf", 0.6846, 0.8307, 0.2381], ["O", 0.8626, 0.5659, 0.4183], ["N", 0.2094, 0.2401, 0.8449], ["O", 0.0827, 0.6918, 0.3032], ["N", 0.4934, 0.8611, 0.6353], ["N", 0.6967, 0.0984, 0.8748], ["O", 0.514, 0.9322, 0.9626], ["N", 0.8795, 0.2419, 0.0576], ["O", 0.7308, 0.9834, 0.6563], ["O", 0.3692, 0.727, 0.0837], ["O", 0.0758, 0.8054, 0.102], ["Hf", 0.0434, 0.9452, 0.9769], ["Hf", 0.2484, 0.9982, 0.3547], ["N", 0.3387, 0.291, 0.6256], ["Hf", 0.4251, 0.6862, 0.6542], ["Hf", 0.2271, 0.6019, 0.3777], ["Hf", 0.6893, 0.5561, 0.1043], ["O", 0.3171, 0.091, 0.1972], ["O", 0.3941, 0.0407, 0.4476], ["Hf", 0.8063, 0.0691, 0.0204], ["Hf", 0.972, 0.1869, 0.5006], ["O", 0.8554, 0.8901, 0.9848], ["O", 0.9232, 0.4748, 0.69], ["O", 0.1377, 0.1496, 0.3734], ["O", 0.4545, 0.1519, 0.9933], ["O", 0.9767, 0.0528, 0.1468], ["O", 0.6852, 0.6416, 0.2864], ["O", 0.0628, 0.8665, 0.8127], ["O", 0.2682, 0.8443, 0.2628], ["O", 0.6666, 0.8704, 0.4322], ["Be", 0.9699, 0.011, 0.2793], ["Be", 0.1652, 0.5929, 0.6304], ["O", 0.0925, 0.6531, 0.9196], ["N", 0.3862, 0.6341, 0.2938], ["Hf", 0.0178, 0.2694, 0.9277], ["N", 0.5722, 0.1883, 0.2046], ["Be", 0.4715, 0.2125, 0.628], ["O", 0.2234, 0.9014, 0.5223], ["Be", 0.194, 0.0908, 0.8265], ["Be", 0.8347, 0.6422, 0.2972], ["Hf", 0.0839, 0.9034, 0.6348], ["Be", 0.9915, 0.7973, 0.3567], ["N", 0.1197, 0.2649, 0.0998], ["N", 0.8312, 0.2448, 0.6047], ["O", 0.3939, 0.7255, 0.8208], ["O", 0.6934, 0.9893, 0.1481], ["O", 0.7955, 0.7223, 0.656], ["Be", 0.3497, 0.3532, 0.4873], ["Hf", 0.6213, 0.4694, 0.8524], ["O", 0.6701, 0.7963, 0.8456], ["Hf", 0.539, 0.5688, 0.3657], ["Be", 0.99, 0.1951, 0.1348], ["Hf", 0.509, 0.0297, 0.13]]}, "structure_after_r2scan": {"lattice_angstrom": [[11.029, -0.132, 0.036], [-0.132, 11.322, -0.059], [0.036, -0.059, 10.856]], "sites_fractional": [["Be", 0.0846, 0.7329, 0.8116], ["N", 0.231, 0.4083, 0.397], ["Be", 0.555, 0.4473, 0.6134], ["O", 0.8739, 0.5887, 0.164], ["N", 0.6825, 0.3912, 0.0121], ["N", 0.9556, 0.0312, 0.5991], ["O", 0.2539, 0.4721, 0.9543], ["Be", 0.0666, 0.4294, 0.6569], ["O", 0.4788, 0.5126, 0.7164], ["Be", 0.7402, 0.8126, 0.9657], ["N", 0.1963, 0.0214, 0.9461], ["Hf", 0.3324, 0.382, 0.792], ["N", 0.977, 0.1061, 0.8662], ["N", 0.34, 0.3451, 0.1194], ["Hf", 0.3649, 0.9954, 0.6152], ["N", 0.5481, 0.449, 0.22], ["O", 0.4936, 0.8691, 0.2252], ["N", 0.5199, 0.5577, 0.9863], ["O", 0.975, 0.3476, 0.3982], ["O", 0.6817, 0.4101, 0.6651], ["O", 0.3935, 0.259, 0.3777], ["O", 0.4946, 0.3178, 0.8602], ["O", 0.8771, 0.0557, 0.3736], ["O", 0.8482, 0.3386, 0.8436], ["O", 0.8524, 0.7952, 0.3127], ["Be", 0.7487, 0.6922, 0.7883], ["Hf", 0.247, 0.2705, 0.2761], ["O", 0.0608, 0.9149, 0.3137], ["Be", 0.5185, 0.1748, 0.8535], ["Be", 0.5716, 0.8181, 0.5254], ["Hf", 0.8238, 0.9255, 0.4962], ["Hf", 0.381, 0.5358, 0.1167], ["Hf", 0.5272, 0.3113, 0.0767], ["O", 0.1774, 0.4921, 0.7365], ["Hf", 0.5917, 0.9625, 0.7839], ["O", 0.191, 0.0662, 0.6875], ["Be", 0.8267, 0.3663, 0.6979], ["Hf", 0.9266, 0.6296, 0.5774], ["O", 0.2824, 0.6373, 0.5495], ["O", 0.5835, 0.2292, 0.5357], ["Hf", 0.4961, 0.7466, 0.9666], ["Be", 0.3774, 0.774, 0.2181], ["Be", 0.2085, 0.2229, 0.6692], ["O", 0.083, 0.5204, 0.5306], ["Hf", 0.8379, 0.1091, 0.736], ["O", 0.175, 0.524, 0.1665], ["N", 0.776, 0.581, 0.8789], ["N", 0.6685, 0.7445, 0.0733], ["Hf", 0.2692, 0.1662, 0.0123], ["O", 0.735, 0.3592, 0.417], ["Be", 0.8929, 0.4911, 0.8508], ["O", 0.966, 0.8063, 0.5089], ["O", 0.0116, 0.47, 0.9409], ["O", 0.0947, 0.2972, 0.5984], ["Be", 0.1435, 0.5277, 0.8816], ["Be", 0.1287, 0.8156, 0.2278], ["Be", 0.7092, 0.297, 0.5528], ["Hf", 0.0412, 0.6216, 0.0929], ["Be", 0.7927, 0.3166, 0.9787], ["Be", 0.8587, 0.4232, 0.3995], ["N", 0.4766, 0.0991, 0.7281], ["O", 0.4925, 0.4385, 0.4854], ["Hf", 0.5717, 0.2908, 0.3545], ["Be", 0.2051, 0.3968, 0.0743], ["Be", 0.0981, 0.3912, 0.465], ["O", 0.0852, 0.6979, 0.6737], ["O", 0.5569, 0.6793, 0.52], ["Hf", 0.6761, 0.8334, 0.2383], ["O", 0.8646, 0.5639, 0.4157], ["N", 0.2014, 0.2469, 0.8425], ["O", 0.0781, 0.6934, 0.3027], ["N", 0.4835, 0.8624, 0.639], ["N", 0.6916, 0.107, 0.8747], ["O", 0.5124, 0.9299, 0.9623], ["N", 0.8784, 0.2418, 0.062], ["O", 0.7336, 0.9721, 0.6577], ["O", 0.3626, 0.717, 0.0832], ["O", 0.0656, 0.8007, 0.0975], ["Hf", 0.0385, 0.9426, 0.9823], ["Hf", 0.2454, 0.9937, 0.3516], ["N", 0.3441, 0.2893, 0.6275], ["Hf", 0.4243, 0.6832, 0.6542], ["Hf", 0.2166, 0.5851, 0.3703], ["Hf", 0.6917, 0.563, 0.1015], ["O", 0.3191, 0.0876, 0.1939], ["O", 0.3919, 0.0389, 0.4472], ["Hf", 0.7971, 0.0748, 0.0267], ["Hf", 0.9695, 0.1856, 0.4888], ["O", 0.8446, 0.9062, 0.9731], ["O", 0.9308, 0.4771, 0.6961], ["O", 0.1344, 0.1427, 0.3696], ["O", 0.4549, 0.1485, 0.9901], ["O", 0.975, 0.0525, 0.1408], ["O", 0.6812, 0.6462, 0.2865], ["O", 0.048, 0.8616, 0.814], ["O", 0.2633, 0.8445, 0.2554], ["O", 0.6569, 0.879, 0.4329], ["Be", 0.9708, 0.0097, 0.2752], ["Be", 0.1703, 0.5938, 0.6295], ["O", 0.1101, 0.6574, 0.9185], ["N", 0.3811, 0.6318, 0.2954], ["Hf", 0.0173, 0.2805, 0.9297], ["N", 0.5779, 0.1887, 0.1996], ["Be", 0.4742, 0.2103, 0.6267], ["O", 0.2182, 0.901, 0.522], ["Be", 0.1447, 0.1001, 0.8259], ["Be", 0.8293, 0.6461, 0.3013], ["Hf", 0.0786, 0.9095, 0.6364], ["Be", 0.9895, 0.7965, 0.3592], ["N", 0.1201, 0.2636, 0.1002], ["N", 0.8367, 0.2442, 0.6114], ["O", 0.3867, 0.7203, 0.8231], ["O", 0.6892, 0.9902, 0.1525], ["O", 0.7943, 0.7043, 0.6573], ["Be", 0.3533, 0.3508, 0.4853], ["Hf", 0.6271, 0.4706, 0.8525], ["O", 0.6641, 0.7923, 0.8395], ["Hf", 0.5338, 0.5701, 0.3669], ["Be", 0.9909, 0.1945, 0.1358], ["Hf", 0.501, 0.0313, 0.1312]]}, "run_times": ["r²SCAN and HSE06 on the channel in our DFT code, 2 runs (3 to 12 atoms): 8 to 30 s each on 16 vCPUs (AMD EPYC, Intel Xeon).", "melt, quench and vibrations of the glass with PET-MAD, 6 runs (120 atoms): 2,384 to 2,789 s each on 4 vCPUs (AMD EPYC).", "r²SCAN relaxation of the glass in our DFT code, 6 runs (120 atoms): 161 to 2,088 s each on 16 vCPUs (AMD EPYC, Intel Xeon).", "levels of the glass in our DFT code, once with HSE06 and twice with dielectric-dependent PBE0, 6 runs (120 atoms): 482 to 999 s each on 16 vCPUs (AMD EPYC, Intel Xeon).", "melt and quench of the film with PET-MAD, 16 runs (145 atoms): 2,393 to 2,933 s each on 4 vCPUs (AMD EPYC).", "relaxation of the sheet on the film with PET-MAD and D3, 16 runs (181 atoms): 491 to 1,113 s each on 4 vCPUs (AMD EPYC).", "r²SCAN+rVV10 relaxation of the stack in our DFT code, 16 runs (181 atoms): 78 to 226 s each on 16 vCPUs (AMD EPYC, Intel Xeon)."]}